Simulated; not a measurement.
{"step": "CH3CH(CH3)N* + O* → CH3C(CH3)N* + OH*", "face": "Cu(111)", "about": "Part of a network of reactions for the thermal atomic layer deposition of Cu on itself. The slab was cut from the crystal at rev-vdW-DF2's lattice (a = 3.608 Å), and is 6.2 Å thick, with its lowest 50% of atoms held. In rev-vdW-DF2's tests of this slab with Cl, CO and an adatom, a finer k-mesh than the energies' moved an energy of adsorption by up to 0.02 eV (1.4%), a wider cell (where the site was the same) by 0.03 eV (2.2%), and more held layers by 0.04 eV (3.0%), where the percentages are of those energies' mean size.", "method": "Plane-wave PAW DFT in our DFT code. rev-vdW-DF2 made the structures and vibrations, from starts that learned potentials proposed, and r²SCAN+rVV10, optB88-vdW and RPBE are single points on those structures. optB88-vdW is close kin to rev-vdW-DF2, so their agreement shows little, and RPBE has no dispersion, so it binds large fragments too weakly. A star marks what is adsorbed. Each fragment is alone in its cell on a clean face, where a film that grows is crowded and rough. Energies are electronic, with no zero-point energy unless they say so. The slab is Cu64, with its lowest 32 atoms held, in a cell of 0.90 nm² by 22.5 Å, with a dipole correction. Its k-mesh is 2×2 shifted for structures and 4×4 shifted for energies, which are extrapolated from a Gaussian smearing of 0.2 eV. Each energy had a search for lower electronic states. rev-vdW-DF2's also tested for a magnet, and the other methods have spin only where it found one. Wavenumbers are with the slab held still, so by the reduced mass the stretch of a bond to one of its atoms is too low, by up to about half where that atom is much the lighter. Reactants and products are each at their lowest found, and apart, from runs that aren't among those timed here. Atoms count as bonded within 1.22 times the sum of their covalent radii plus 0.1 Å, and hollows of different stacking aren't told apart.", "search": "The learned potential PET-MAD began 18 scans and 40 guesses with the bonds half made, and refined the lowest, which it also tried at 24 other places. Another learned potential climbed from 32 copies of the lowest tops. DFT tried 3 of the lowest paths, and a lower one may exist. Moves between sites and conformers are taken to be faster than the step. One calculator jumped between all these structures, which is the likely cause of any warning on its trajectory's energy.", "known_errors": ["Against 15 barriers of small molecules on Ru, Rh, Ir and NiAl, derived from measurements (three are those of functionals that match molecular beams, one of them RPBE), the mean absolute error was 0.41 eV (46% of the mean size) in rev-vdW-DF2, 0.50 (55%) in r²SCAN+rVV10, 0.35 (39%) in optB88-vdW and 0.16 (18%) in RPBE. On average rev-vdW-DF2 put the 7 from the gas 0.56 eV (77%) too low, the 5 splittings on the surface 0.29 eV (31%) too low and the 3 recombinations 0.28 eV (22%) too high. In rev-vdW-DF2, 29 differences between them of over 0.2 eV (0.87 on average) were 58% off, and 86% had the right sign. So rev-vdW-DF2 missed our pass mark (0.2 eV and 25%, with differences under 50% off and 85% right in sign). RPBE met it. Trends between faces are barely tested. No measured case had a halogen, a precursor or a large ligand, or was on Mo or a silicide.", "A random 162 steps were searched again on PET-MAD alone, about three times as hard and from another seed. In rev-vdW-DF2 its top was over 0.1 eV lower (about 14% of a typical barrier) in 24, and that much higher in 11. Only 10 of the lower ones were converged saddles that lead to the products, and those were at most 0.5 eV lower.", "As a test of the program alone, VASP made r²SCAN+rVV10 single points on the same structures for 1099 steps of smaller fragments without spin. Its barriers differed from our DFT code's by a mean 0.004 eV (0.6% of their mean size), and by at most 0.03."], "outcome": "The top is a saddle that was converged on DFT's forces, with a negative curvature along its mode. DFT relaxations from its two sides gave the structures before and after it. Those could stop at 0.05 eV/Å, so either may be a shelf and no true minimum.", "top_above_the_reactants_eV": {"rev-vdW-DF2": 0.87, "r²SCAN+rVV10": 0.98, "optB88-vdW": 0.92, "RPBE": 0.93, "range": "0.11 eV, 12% of their mean size (0.11 eV without RPBE)"}, "reaction_energy_eV": {"rev-vdW-DF2": -0.59, "r²SCAN+rVV10": -0.64, "optB88-vdW": -0.56, "RPBE": -0.61, "range": "0.08 eV, 13% of their mean size (0.08 eV without RPBE)", "signs": "agree"}, "rates": {"about": "By transition-state theory, at kT/h over the highest in free energy of the top and the two sides, with no tunnelling, diffusion or count of equivalent paths. Where two fragments meet, a constant is per site, and is to be multiplied by both coverages. The adsorbate's atoms vibrate harmonically on a rigid slab, with imaginary modes and those under 50 cm⁻¹ raised to that, which understates the entropy of what is loosely bound.", "°C": [200, 300, 400], "forward": {"rev-vdW-DF2_zero_point_change_to_the_top_eV": -0.17, "rev-vdW-DF2_prefactor_over_the_top_at_300_°C_per_s": "8.7e+12", "log10_rate_constant_per_s": {"rev-vdW-DF2": [5.3, 6.7, 7.7], "r²SCAN+rVV10": [4.2, 5.8, 6.9], "optB88-vdW": [4.8, 6.3, 7.4], "RPBE": [4.7, 6.2, 7.3], "range": [1.1, 0.9, 0.8], "range_without_RPBE": [1.1, 0.9, 0.8]}}, "backward": {"rev-vdW-DF2_zero_point_change_to_the_top_eV": -0.1, "rev-vdW-DF2_prefactor_over_the_top_at_300_°C_per_s": "2.4e+11", "log10_rate_constant_per_s": {"rev-vdW-DF2": [-3.1, -0.6, 1.2], "r²SCAN+rVV10": [-4.8, -2.0, 0.0], "optB88-vdW": [-3.4, -0.8, 1.0], "RPBE": [-4.0, -1.3, 0.5], "range": [1.7, 1.4, 1.2], "range_without_RPBE": [1.7, 1.4, 1.2]}}}, "in_rev-vdW-DF2": {"apart": {"CH3CH(CH3)N*": "N to 3 Cu", "O*": "O to 3 Cu", "CH3C(CH3)N*": "N to 3 Cu", "OH*": "O to 3 Cu"}, "along_the_path": {"before": {"eV_against_the_top_on_the_structures_mesh": -0.59, "parting_C5–H6_Å": 1.11, "forming_H6–O12_Å": 2.64, "bonded": "N to 3 Cu; O to 3 Cu"}, "top": {"eV_against_the_top_on_the_structures_mesh": 0.0, "parting_C5–H6_Å": 1.29, "forming_H6–O12_Å": 1.38, "bonded": "N to 3 Cu; O to 3 Cu"}, "after": {"eV_against_the_top_on_the_structures_mesh": -1.38, "parting_C5–H6_Å": 2.94, "forming_H6–O12_Å": 0.97, "bonded": "N to 3 Cu; O to 2 Cu"}}, "at_the_top": {"bonds_to_the_slab_Å": {"N11–Cu(s)": [1.89, 1.9, 2.09], "O12–Cu(s)": [1.92, 1.93, 2.06]}, "own_bonds_Å": {"C1–C5": 1.52, "C5–H6": 1.29, "C5–C7": 1.52, "C5–N11": 1.38}, "bader_charge_e": -1.35, "bader_charges_e": {"C1": 0.02, "C5": 0.33, "C7": 0.02, "N11": -1.07, "O12": -0.98}, "work_function_eV": {"clean": 5.02, "with_it": 4.59}, "d_band_centre_of_the_bonded_atoms_when_clean_eV": -2.44, "largest_move_of_a_slab_atom_Å": 0.15, "wavenumbers_cm-1": "1370i 64 110 115 168 197 224 241 249 299 378 423 500 572 593 823 911 941 1017 1074 1128 1209 1251 1331 1347 1374 1414 1417 1432 1435 2912 2916 2976 2977 3012 3017", "structure_Å": "C1 0.00 0.00 3.33; H2 0.56 0.06 4.27; H3 0.38 -0.85 2.73; H4 -1.06 -0.20 3.56; C5 0.12 1.30 2.54; H6 1.36 1.35 2.20; C7 -0.16 2.56 3.35; H8 0.05 3.46 2.75; H9 0.45 2.59 4.26; H10 -1.23 2.60 3.64; N11 -0.40 1.28 1.26; O12 2.39 1.37 1.28; Cu(s) -0.30 -0.16 0.02; Cu(s) -1.57 2.24 0.13; Cu(s) 0.99 2.22 0.01; Cu(s) 3.66 2.22 0.11; Cu(s) 2.33 -0.12 0.06"}}, "run_times": ["a search for a fragment's poses with the learned potential PET-MAD (75 atoms): 314 s on 16 vCPUs (AMD EPYC).", "a search for a step's saddles with the learned potential PET-MAD (76 atoms): 1,117 s on 16 vCPUs (Intel Xeon).", "rev-vdW-DF2 search for a saddle and its ends in our DFT code, with the learned potential PET-MAD choosing the steps (76 atoms): 946 s on 16 vCPUs (Intel Xeon).", "rev-vdW-DF2 relaxation of a slab in our DFT code (64 atoms): 33 s on 16 vCPUs (AMD EPYC).", "rev-vdW-DF2 single point on a slab in our DFT code, with a search for lower electronic states, 3 runs (64 to 76 atoms): 61 to 433 s each on 16 vCPUs (AMD EPYC, Intel Xeon).", "r²SCAN+rVV10 single point on a slab in our DFT code, with a search for lower electronic states, 2 runs (64 to 76 atoms): 156 to 356 s each on 16 vCPUs (AMD EPYC, Intel Xeon).", "optB88-vdW single point on a slab in our DFT code, with a search for lower electronic states, 2 runs (64 to 76 atoms): 51 to 56 s each on 16 vCPUs (AMD EPYC).", "RPBE single point on a slab in our DFT code, with a search for lower electronic states, 2 runs (64 to 76 atoms): 42 to 48 s each on 16 vCPUs (AMD EPYC).", "searches for saddles and their ends with a learned potential, and not DFT (76 atoms): 18 s on one shared H100.", "rev-vdW-DF2 force constants of an adsorbate by finite differences in our DFT code, 2 runs (76 atoms): 452 to 470 s each on 16 vCPUs (AMD EPYC)."]}